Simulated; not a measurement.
{"formula": "YSc2RhIn3Ge2", "space_group": "Amm2", "property": "optical response and colour of a metal", "method": {"name": "r²SCAN", "program": "dft", "known_error": "In our tests on 21 metals, its reflectance near 633 nm missed the measured one by 4 percentage points in the median, but by 19 to 28 in copper, TiN and AuAl₂, and in an earlier test by 38 in VN."}, "notes": ["The spectrum is that of independent particles, without local fields or spin–orbit coupling. The free electrons' damping isn't calculated, but taken as 0.1 eV. The transitions between bands are smeared by 0.1 eV, and their lifetimes, which would smooth peaks and dips, are left out.", "A reflectance is a flat surface's at normal incidence, and the colour is that of its mirror reflection in daylight. They and ε are means over polarisations. The film is free-standing and has that mean ε, and the sunlight is AM1.5G. The sphere is far smaller than the wavelength, and a value for a range is a mean over photon energy.", "The lowest plasmon is taken as the first energy at which ε₁ rises through zero with an ε₂ under 2, or under 5 if that zero is sharp. The strongest peak of energy loss can lie far higher. Over 8 eV ε₁ often grazes zero, so the plasmon can be many eV wide, and another zero could have counted. Its energy hasn't been tested against measurement."], "structure": {"cell": {"a": 4.192, "b": 12.397, "c": 7.106}, "sites": [["Y", "2a", 0, 0, 0], ["Sc", "4d", 0, 0.2023, 0.3918], ["Rh", "2a", 0, 0, 0.582], ["In", "2b", 0.5, 0, 0.3436], ["In", "4e", 0.5, 0.1241, 0.7121], ["Ge", "4e", 0.5, 0.1702, 0.0919]], "relaxed_in": "r²SCAN", "starting_structure": "a calculated one from the Open Quantum Materials Database"}, "values": {"unscreened_plasma_energy_of_free_electrons_eV": 2.72, "least_unscreened_plasma_energy_over_polarisations_eV": 2.63, "polarisation_of_plasmon_and_onset": "none, as they are those of the mean ε", "lowest_plasmon_eV": 14.12, "interband_onset_eV": null, "reflectance_percent": {"450 nm": 53, "550 nm": 50, "633 nm": 49, "650 nm": 49}, "permittivity_at_633_nm": {"ε1": 11, "ε2": 20}, "interband_ε2": {"0.5 eV": 15, "0.75 eV": 8.3, "1 eV": 16, "1.25 eV": 20, "1.5 eV": 23, "2 eV": 20, "3 eV": 19, "5 eV": 8.7}, "colour_CIELAB": {"L*": 76, "a*": 0, "b*": -2, "C*": 2}, "sunlight_absorbed_by_an_opaque_piece_percent": 50, "daylight_through_a_10_nm_film_percent": 20, "width_of_hyperbolic_range_eV": 0.0, "absorption_of_a_small_sphere_in_water_um2_per_um3": {"400 to 700 nm": 9.9, "700 to 1350 nm": 3.5}, "mean_interband_ε2_from_800_to_2500_nm": 16}, "ground_state": {"method": "r²SCAN", "program": "dft", "energy_above_hull_meV_per_atom": 51, "magnetic_order": "none"}, "notes_on_the_results": {"notes": ["The free electrons' plasma energy is 2.72 eV (2.9 along a, 2.6 along b and 2.6 along c). The mean ε₁ first rises through zero at 0.61 eV, but with an ε₂ of 12 that is too damped to count as a plasmon. The lowest zero that is sharp, or has little loss, is the plasmon at 14.12 eV.", "Up to 8 eV, the mean ε₂ of the transitions between bands has local peaks of 24 at 1.6 eV and 24 at 2.5 eV. It is already over 1 at 0.3 eV, the lowest energy that is looked at, so no onset is given. A clear window, in which it stays under 1 just above the plasmon, is looked for only where the plasmon lies under 5 eV.", "Between 0.5 and 5 eV, a small sphere of it in water absorbs with its most prominent peak at 0.60 eV, where its cross-section for each volume is 5.6 μm² per μm³ and ε is −2.0 + 7.5i for the polarisation that absorbs most. By 5 eV that cross-section has risen further, to 61. The sphere's plasmon needs ε₁ near −3.5 and a small ε₂.", "From 3.18 eV to 3.52 eV, ε₁ is negative for one polarisation and positive for another. But to count as hyperbolic it has to be larger in size than ε₂ in both, and no such range is 0.05 eV wide. Within that stretch it comes nearest at 3.35 eV, where ε is 1.8 + 18i along a, 0.98 + 23i along b and −2.1 + 22i along c."]}, "run_times": {"this_property": ["r²SCAN single point with independent-particle optics (9 atoms, 324 k-points, 135 bands, k·p interpolation between the k-points): 2.0 min on 4 vCPUs (AMD EPYC)."]}}